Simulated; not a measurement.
{"formula": "ScIr", "space_group": "Pm-3m", "property": "Bader charges", "method": {"name": "r²SCAN, with Bader's analysis of the density", "program": "our DFT code", "known_error": "In our tests on over 100 crystals, our DFT code's and VASP's mean charges of an element differed by 0.01 e in the median, and by about 0.3 e at most, in perchlorates, where our DFT code's match a calculation with all the electrons."}, "notes": ["A Bader charge is not an oxidation state: in a salt it's usually smaller, and in an alloy it also counts how the atoms share the space.", "Our own script averages the atoms' charges, and gives any maximum of the density on a bond between two like atoms of a non-metal or metalloid to those atoms.", "Electrons between the atoms, as in an electride, count as an atom's unless the density has a maximum there.", "The values leave out spin–orbit coupling."], "structure": {"cell": {"a": 3.212}, "sites": [["Sc", "1a", 0, 0, 0], ["Ir", "1b", 0.5, 0.5, 0.5]], "relaxed_in": "r²SCAN", "starting_structure": "a measured one from the Crystallography Open Database"}, "values": {"mean_charges_e": {"Sc": 1.64, "Ir": -1.64}, "mean_basin_volumes_Å3": {"Sc": 9.4, "Ir": 23.7}}, "ground_state": {"method": "r²SCAN", "program": "our DFT code", "energy_above_hull_meV_per_atom": 0, "magnetic_order": "none"}, "run_times": {"this_property": ["Our DFT code, r²SCAN single point with Bader charges (2 atoms, 6,912 k-points): 3 s on 4 vCPUs (AMD EPYC)."]}}